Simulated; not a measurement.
{"formula": "Ta5Mo4Zn", "space_group": "P4/mmm", "property": "electric field gradients and quadrupole couplings", "method": {"name": "r²SCAN", "program": "dft", "known_error": "In our tests on 74 crystals, 83 quadrupole couplings of various elements lay typically 10% from the measured ones, and within 25% four times in five, though small ones can be far off."}, "notes": ["The gradients are for atoms at rest. Vzz is the tensor's principal value of largest size. A coupling is the size of eQVzz/h, for the isotope's tabulated quadrupole moment Q (Stone, IAEA, INDC(NDS)-0833, 2021). A site's number counts its element's sites in the structure's order.", "Spin–orbit coupling is left out, which can move the gradients at and beside Ta. In our tests it moved some heavy elements' by next to nothing, and Bi's in Bi₂Se₃ by over half."], "caution": "Some of these results are doubtful; see the notes after them.", "structure": {"cell": {"a": 3.245, "c": 15.674}, "sites": [["Ta", "1a", 0, 0, 0], ["Ta", "2g", 0, 0, 0.2038], ["Ta", "2g", 0, 0, 0.4022], ["Mo", "2h", 0.5, 0.5, 0.1018], ["Mo", "2h", 0.5, 0.5, 0.3069], ["Zn", "1d", 0.5, 0.5, 0.5]], "relaxed_in": "r²SCAN", "starting_structure": "a calculated one from the Alexandria database"}, "values": {"sites": {"Ta1": {"Vzz_1e21_V_per_m2": null}, "Ta2": {"Vzz_1e21_V_per_m2": -1.93, "asymmetry": 0.0, "isotope": "181Ta", "quadrupole_coupling_size_MHz": 148, "highest_NQR_line_MHz": 31.7}, "Ta3": {"Vzz_1e21_V_per_m2": 2.22, "asymmetry": 0.0, "isotope": "181Ta", "quadrupole_coupling_size_MHz": 170, "highest_NQR_line_MHz": 36.5}, "Mo1": {"Vzz_1e21_V_per_m2": -1.1, "asymmetry": 0.0, "isotope": "95Mo", "quadrupole_coupling_size_MHz": 0.584, "highest_NQR_line_MHz": 0.175}, "Mo2": {"Vzz_1e21_V_per_m2": 1.88, "asymmetry": 0.0, "isotope": "95Mo", "quadrupole_coupling_size_MHz": 1.0, "highest_NQR_line_MHz": 0.301}, "Zn": {"Vzz_1e21_V_per_m2": -0.73, "asymmetry": 0.0, "Vzz_axis": "along c (towards a neighbouring Mo)", "isotope": "67Zn", "quadrupole_coupling_size_MHz": 2.14, "highest_NQR_line_MHz": 0.642}}}, "ground_state": {"method": "r²SCAN", "program": "dft", "energy_above_hull_meV_per_atom": 33, "magnetic_order": "none"}, "notes_on_the_results": {"notes": ["In 10²¹ V/m², Vzz comes out as −0.3 (asymmetry 0.00) at Ta1. That isn't given as a value, since it changes much with the k-points.", "At Zn, a coarser mesh of k-points changes the gradient by 6%.", "At Ta2, Ta3, Mo1 and Mo2, a coarser mesh of k-points may change the gradient by up to a quarter, or by 0.04 × 10²¹ V/m² where it is small."]}, "run_times": {"this_property": ["r²SCAN single point with electric field gradients (10 atoms, 2,400 k-points): 22 s on 16 vCPUs (AMD EPYC).", "r²SCAN single point with electric field gradients (10 atoms, 1,176 k-points): 31 s on 4 vCPUs (AMD EPYC).", "Together these used 7.9 vCPU-minutes."]}}